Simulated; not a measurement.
{"formula": "Tl2NiPt3Se6", "space_group": "P-3m1", "property": "spin–orbit splittings at the band edges", "method": {"name": "r²SCAN with spin–orbit coupling", "program": "dft", "known_error": "In our tests on 11 semiconductors with no atom heavier than tellurium, r²SCAN's split-off energies were typically 5% under the measured ones (in Carrier and Wei, arXiv:cond-mat/0403409), while its gaps are usually too narrow, and its spin splittings have had only one test against measurement (Sakano et al., arXiv:1205.3005)."}, "notes": ["The bands, and so the gap, were made self-consistent with spin–orbit coupling, with no atom moved."], "caution": "The crystal's structure or ground state is in some doubt; see the notes after the results.", "values": {"r²SCAN_gap_without_the_coupling_eV": 0.1, "r²SCAN_gap_with_the_coupling_eV": 0.0}, "structure": {"cell": {"a": 7.321, "c": 5.91}, "sites": [["Tl", "2d", "1/3", "2/3", 0.3567], ["Ni", "1a", 0, 0, 0], ["Pt", "3e", 0.5, 0, 0], ["Se", "6i", 0.1636, 0.8364, 0.7885]], "relaxed_in": "r²SCAN", "starting_structure": "a calculated one from the Open Quantum Materials Database"}, "ground_state": {"method": "r²SCAN", "program": "dft", "energy_above_hull_meV_per_atom": 8, "magnetic_order": "none"}, "notes_on_the_results": {"notes": ["With the coupling any gap is under 0.05 eV in this functional, so there are no band edges to tell of.", "HSE06 with the coupling keeps a gap, of 0.18 eV.", "The remaining notes are on the crystal's structure and ground state.", "Without spin–orbit coupling, a narrow gap in r²SCAN of a compound of Sb, Te, Hg or Tl can be too wide as well as too narrow."]}, "run_times": {"this_property": ["r²SCAN+SOC single point with band energies (12 atoms, 80 k-points, with a search for the band edges over many further k-points): 17 s on 16 vCPUs (Intel Xeon)."]}}